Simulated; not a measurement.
{"formula": "Ca3Cu2Zn7", "space_group": "R-3m", "property": "plasma frequency and Fermi velocity", "method": {"name": "r²SCAN", "program": "The DFT code and BoltzTraP2 26.3.1", "known_error": "In our tests on 28 metals, its plasma frequencies missed the measured ones by 13% in the median and were mostly too high, most of all in the magnets Fe and FeSn, at 1.7 and 2.6 times the measured."}, "notes": ["BoltzTraP2 interpolated the bands from 2128 irreducible k-points. The sums over the Fermi surface are at 300 K, without spin–orbit coupling. The plasma frequency is Drude's, unscreened. All electrons are taken to have one mean free path λ, which isn't calculated. Correlations that make electrons heavier are left out."], "values": {"plasma_frequency_eV": 4.94, "rms_fermi_velocity_1e5_m_per_s": 5.93, "resistivity_times_mean_free_path_1e-16_ohm_m2": 13.3, "lowest_plasma_frequency_eV": 4.78, "highest_plasma_frequency_eV": 5.26, "resistivity_times_mean_free_path_along_best_axis_1e-16_ohm_m2": 12.0, "resistivity_times_mean_free_path_along_worst_axis_1e-16_ohm_m2": 14.1}, "structure": {"cell": {"a": 5.385, "c": 25.487}, "sites": [["Ca", "3a", 0, 0, 0], ["Ca", "6c", 0, 0, 0.1435], ["Cu", "6c", 0, 0, 0.3335], ["Zn", "3b", 0, 0, 0.5], ["Zn", "18h", 0.1663, 0.8337, 0.2545]], "relaxed_in": "r²SCAN", "starting_structure": "a calculated one from the Alexandria database"}, "ground_state": {"method": "r²SCAN", "program": "dft", "energy_above_hull_meV_per_atom": 31, "magnetic_order": "none"}, "notes_on_the_results": {"notes": ["The plasma frequency is 4.78 eV in the ab plane and 5.26 along c, with a root mean square of 4.94. On their own k-mesh, these sums have 0.47 states per eV and atom at the Fermi level.", "The resistivity times λ is 14.1 × 10⁻¹⁶ Ω m² in the ab plane and 12.0 along c, with a harmonic mean of 13.3."]}, "run_times": {"this_property": ["r²SCAN single point with band energies (12 atoms, 242 k-points, bands at 48 k-points): 22 s on 4 vCPUs (AMD EPYC).", "r²SCAN single point with band energies, 9 runs (12 atoms, 242 k-points): from 14 s (bands at 320 k-points) to 49 s (bands at 826 k-points) on 16 vCPUs, summing to 4.4 min.", "BoltzTraP2, band interpolation and Boltzmann transport, 5 runs (12 atoms, 9 bands): from 7 s (48 irreducible k-points) to 39 s (2,128 irreducible k-points) on 4 vCPUs (AMD EPYC), summing to 79 s.", "Together these used 77 vCPU-minutes."]}}